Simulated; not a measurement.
{"formula": "Ca2MgAu4Al3", "space_group": "P-4m2", "property": "relaxed structure and formation energy", "method": {"name": "r²SCAN", "program": "our DFT code", "known_error": "On alloys and other crystals with few anions or none in our tests, it missed measured formation enthalpies by 0.05 eV per atom and volumes by 1.5% on average. Its competing phases and elements may have used any of our builds. Put on one zero, their energies agreed within 0.13 meV per atom in nine of ten, but about one magnetic run in fifty ended in another state."}, "notes": ["A learned potential took the relaxation's first steps, and DFT finished it. No distortion of lower symmetry was looked for, except any that an order of spins or orbitals brings, so the crystal may be unstable against one.", "The values with spin–orbit coupling rest on a further run, with no atom moved. All the others leave it out. In our tests on six compounds, our DFT code and VASP differed by 0.01 eV per atom on average in the coupling's effect on the formation energy.", "The hull is built from a list of measured and predicted phases of these elements, in the same method. Most of those were relaxed by a learned potential and then loosely by DFT, which in a few left the potential's cell as it was.", "In our tests the cohesive energies of 22 transition metals missed by 0.4 eV per atom on average, and a compound carries its elements' errors in proportion.", "The states at the Fermi level are averaged over about 0.1 eV.", "A label such as Au1 counts that element's sites, in the structure's order.", "The formation energy is relative to fcc Ca, hcp Mg, fcc Au and fcc Al.", "Our list of phases has no other structure of this formula, so none was compared."], "values": {"formation_energy_eV_per_atom": -0.671, "energy_above_hull_meV_per_atom": 28, "cohesive_energy_eV_per_atom": 3.71, "band_gap_eV": 0.0, "states_at_fermi_level_per_eV_per_atom": 0.49, "unenhanced_sommerfeld_coefficient_mJ_per_K2_per_mol_of_atoms": 1.16, "density_g_per_cm3": 7.8, "volume_Å3_per_atom": 20.71, "magnetic_order": "none", "formation_energy_with_spin_orbit_eV_per_atom": -0.698, "band_gap_with_spin_orbit_eV": 0.0, "states_at_fermi_level_with_spin_orbit_per_eV_per_atom": 0.46, "dimensions_of_bonding": 3, "is_polar": false, "nearest_neighbours_Å": {"Au–Al": 2.5, "Mg–Au": 2.66, "Ca–Al": 3.36}, "neighbours": {"Ca": "6 Al (4 at 3.36 and 2 at 3.52 Å), 8 Au (4 at 3.37 and 4 at 3.38 Å) and 2 Mg at 3.52 Å", "Mg": "4 Au at 2.66 Å, 4 Al at 3.13 Å and 4 Ca at 3.52 Å [distorted cuboctahedron]", "Au1 and Au2": "4 Al at 2.58 Å, 4 Au at 3.13 Å and 4 Ca at 3.37 Å [distorted cuboctahedron]", "Au3": "3 Al (1 at 2.50 and 2 at 2.66 Å), 2 Mg at 2.66 Å and 4 Ca at 3.38 Å", "Al1": "4 Au at 2.66 Å, 4 Mg at 3.13 Å and 4 Ca at 3.52 Å [distorted cuboctahedron]", "Al2": "5 Au (1 at 2.50 and 4 at 2.58 Å) and 4 Ca at 3.36 Å"}, "lowest_mixture_of_other_formulas": [{"formula": "Ca3Au4Al4", "space_group": "Immm", "share_of_atoms": 0.55, "formation_energy_eV_per_atom": -0.736, "structure_is_from": "Alexandria"}, {"formula": "CaAu2Al2", "space_group": "P4/nmm", "share_of_atoms": 0.25, "formation_energy_eV_per_atom": -0.689, "structure_is_by_analogy": true}, {"formula": "MgAu", "space_group": "Pm-3m", "share_of_atoms": 0.2, "formation_energy_eV_per_atom": -0.61, "structure_is_from": "the Materials Project"}], "energy_above_that_mixture_meV_per_atom": 28}, "structure": {"cell": {"a": 4.428, "c": 10.564}, "sites": [["Ca", "2g", 0, 0.5, 0.2592], ["Mg", "1a", 0, 0, 0], ["Au", "1c", 0.5, 0.5, 0.5], ["Au", "1d", 0, 0, 0.5], ["Au", "2g", 0, 0.5, 0.8608], ["Al", "1b", 0.5, 0.5, 0], ["Al", "2g", 0, 0.5, 0.6245]], "relaxed_in": "r²SCAN", "before_relaxation": {"source": "a calculated one from the Alexandria database", "space_group": "P-4m2", "cell": {"a": 4.414, "c": 10.867}, "sites": [["Ca", "2g", 0, 0.5, 0.259], ["Mg", "1a", 0, 0, 0], ["Au", "1c", 0.5, 0.5, 0.5], ["Au", "1d", 0, 0, 0.5], ["Au", "2g", 0, 0.5, 0.8577], ["Al", "1b", 0.5, 0.5, 0], ["Al", "2g", 0, 0.5, 0.6256]]}}, "notes_on_the_results": {"notes": ["No lower state came from starting with parallel spins."]}, "run_times": {"relaxation_and_ground_state": ["The learned potential PET-MAD, first guess at the structure, which DFT may not use (10 atoms): 14 s on 4 vCPUs (AMD EPYC).", "Our DFT code, r²SCAN single point, 5 runs (10 atoms): from 11 s (192 k-points, light settings) to 27 s (192 k-points, spin-polarised, light settings) on 4 vCPUs (AMD EPYC), summing to 1.7 min.", "Our DFT code, r²SCAN relaxation, 2 runs (10 atoms, 5 steps): 11 s (192 k-points) and 13 s (432 k-points) on 16 vCPUs (AMD EPYC).", "Our DFT code, r²SCAN single point with band energies (10 atoms, 256 k-points, bands at 121 k-points): 16 s on 16 vCPUs (AMD EPYC).", "Our DFT code, r²SCAN single point with density of states (10 atoms, 147 k-points, 1,176-point k-mesh for the density of states): 11 s on 16 vCPUs (AMD EPYC).", "Our DFT code, r²SCAN+SOC single point with density of states (10 atoms, 147 k-points, 1,176-point k-mesh for the density of states): 31 s on 16 vCPUs (AMD EPYC).", "Together these used 30 vCPU-minutes."]}}